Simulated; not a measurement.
{"material": "amorphous Al₆₁Si₃₉ oxynitride with 28% N", "family": "silicate glasses and oxynitrides", "design": {"base": "Si", "second": "Al", "second_percent": 61, "third": null, "third_percent": 0, "fourth": null, "fourth_percent": 0, "nitrogen": 28}, "nominal_atomic_percent": {"Al": 24.53, "N": 16.74, "O": 43.05, "Si": 15.68}, "method": "One cell of this glass, which learned potentials quenched from the melt and DFT then relaxed. One cell's values scatter about the glass's. Springs kept the hot anions from pairing. So fast a quench leaves more disorder than a real glass has, and the composition may really crystallise or unmix. VASP then calculated the cells in r²SCAN+rVV10 at one k-point, without spin. A cell counts as relaxed if no force is over 0.15 eV/Å. A learned potential proposes how the ions follow a strain or a field, and directions in which it slides are pinned. That can leave one cell's modulus a fifth too high. The moduli are Voigt's averages, an upper bound. Neighbours are counted within 1.32 times the cation's usual distance to its three nearest anions, and their means are over the cations. The mean bond length averages each kind of bond's median. The formation energy is from the elements' crystals and molecules, whose runs had their own cutoff and k-meshes, with no correction. The electrons' responses are plain r²SCAN's. The spectrum is of independent electrons on a finer mesh, with the empty bands raised by HSE06's shift. Tauc's line is fitted where α is 30,000 to 200,000 per cm, and no gap is given where it ends well below the cells' lowest transitions. The index is at 633 nm, from ε∞ in a finite field, with that spectrum's dispersion.", "check_against_measurements": {"summary": "Against measurements on dense films and bulk glasses of oxides and oxynitrides, this method's mean error, and its root-mean-square error in a change, were: density 1% low and 5% (45 cases); Young's modulus 18% low and 21% (29 cases); index 1% high and 3% (34 cases); dielectric constant κ 3% low and 37% (76 cases); Tauc gap 13% low and 23% (31 cases, and 1 with no value). Over amorphous materials of all sorts, they were 1% high and 2% for 50 bond lengths, and 1% high and 13% for 53 coordination numbers. No formation energy or thermal conductivity was compared.", "properties": {"density": {"bar": "met", "least_change_taken_as_resolved": "12%"}, "Young's modulus": {"bar": "missed, with an error in a change of 21% (23% among films), against a bar of 11% and 64% for predicting no change", "least_change_taken_as_resolved": "26%"}, "refractive index": {"bar": "missed, with an error in a change of 4.1% among films, against a bar of 3.5% and 19% for predicting no change", "least_change_taken_as_resolved": "7%"}, "dielectric constant κ": {"bar": "missed, with an error in a change of 37% (45% among films), against a bar of 15% and 90% for predicting no change", "least_change_taken_as_resolved": "45%"}, "Tauc gap": {"bar": "missed, with an error in a change of 23%, against a bar of 9% and 39% for predicting no change", "least_change_taken_as_resolved": "26%"}, "mean bond length": {"bar": "missed, with an error in a change of 2.7% among films, against a bar of 2% and 22% for predicting no change", "least_change_taken_as_resolved": "4%"}, "mean coordination number": {"bar": "missed, with an error in a change of 13% (15% among films), against a bar of 10% and 69% for predicting no change", "least_change_taken_as_resolved": "17%"}}}, "atoms_in_the_cell": {"Al": 25, "N": 17, "O": 44, "Si": 16}, "density_g_per_cm3": 3.095, "youngs_modulus_gpa": 176.575, "mean_coordination": 4.415, "mean_bond_length_angstrom": 1.794, "formation_energy_ev_per_atom": -2.519, "static_dielectric_constant": 8.671, "refractive_index": 1.771, "tauc_gap_ev": 5.585, "bulk_modulus_gpa": 130.408, "shear_modulus_gpa": 69.281, "electronic_dielectric_constant": 3.077, "hse06_gap_between_levels_at_gamma_ev": 4.464, "failures": [], "structure_from_the_learned_potential": {"cubic_cell_side_angstrom": 10.35, "positions_angstrom": {"Al": [[2.723, 7.012, 9.485], [1.153, 4.965, 7.086], [8.039, 2.061, 2.849], [7.343, 8.236, 5.847], [7.79, 3.361, 8.947], [4.138, 4.631, 5.471], [5.273, 5.222, 8.468], [3.383, 8.146, 1.606], [1.16, 4.505, 4.465], [0.131, 4.811, 9.564], [5.133, 0.611, 2.661], [9.674, 1.584, 0.728], [5.745, 2.171, 7.516], [2.045, 2.283, 9.267], [4.029, 5.191, 2.589], [1.403, 10.098, 10.326], [10.028, 2.103, 7.949], [8.104, 6.519, 8.495], [9.791, 6.705, 5.667], [0.407, 8.626, 3.909], [1.824, 0.318, 2.764], [0.95, 3.257, 2.029], [8.724, 3.63, 5.768], [2.464, 8.735, 5.613], [5.357, 8.087, 9.131]], "N": [[4.064, 7.965, 5.299], [3.979, 6.926, 2.791], [1.028, 6.241, 8.439], [9.882, 5.741, 0.702], [0.785, 0.903, 8.858], [7.86, 5.651, 2.763], [1.663, 3.74, 0.283], [5.569, 1.38, 1.002], [10.164, 4.883, 5.739], [1.215, 2.478, 4.093], [0.524, 5.089, 2.85], [0.253, 1.069, 6.367], [2.547, 9.743, 7.16], [6.537, 7.659, 4.214], [8.735, 2.02, 4.61], [4.463, 4.084, 1.225], [9.351, 3.128, 1.961]], "O": [[9.097, 7.699, 9.281], [8.385, 7.018, 6.725], [2.83, 4.081, 3.347], [6.067, 8.159, 7.106], [6.164, 3.829, 7.997], [8.281, 0.786, 1.625], [6.363, 6.548, 9.032], [9.868, 9.957, 0.389], [3.648, 3.041, 9.153], [0.055, 8.913, 7.495], [4.739, 9.269, 2.778], [1.032, 1.428, 1.468], [1.475, 8.44, 9.586], [8.775, 4.925, 8.757], [4.894, 5.695, 6.708], [6.633, 0.872, 3.622], [2.205, 6.57, 0.898], [4.164, 7.924, 0.062], [9.101, 7.669, 4.29], [3.954, 2.899, 5.293], [6.943, 3.696, 0.139], [2.405, 4.989, 5.782], [10.333, 0.071, 3.641], [5.097, 9.885, 8.978], [8.127, 8.368, 1.972], [3.476, 1.339, 3.137], [7.091, 9.584, 10.311], [7.848, 9.876, 5.665], [3.739, 5.459, 9.383], [6.734, 1.531, 8.879], [0.954, 7.674, 5.388], [8.568, 2.842, 7.303], [0.531, 7.798, 2.406], [5.183, 4.953, 3.983], [2.303, 9.568, 1.469], [9.269, 2.481, 9.627], [2.975, 0.596, 9.667], [6.626, 3.284, 2.69], [2.086, 9.494, 4.094], [4.24, 1.375, 7.427], [0.925, 3.512, 8.11], [3.896, 7.568, 8.064], [6.431, 1.796, 6.016], [7.34, 4.427, 5.136]], "Si": [[3.645, 0.163, 8.228], [3.325, 4.12, 10.309], [7.863, 7.344, 3.209], [0.945, 10.305, 7.427], [4.886, 7.92, 3.79], [9.262, 4.844, 2.006], [0.239, 7.804, 8.687], [2.96, 2.572, 4.09], [6.103, 0.526, 9.964], [5.842, 3.109, 1.109], [7.379, 0.943, 5.122], [6.776, 4.663, 3.688], [10.341, 1.335, 4.747], [0.775, 6.394, 1.685], [4.708, 7.371, 6.673], [8.401, 9.594, 0.975]]}}, "structure_relaxed_by_dft": {"cubic_cell_side_angstrom": 10.35, "positions_angstrom": {"Al": [[2.731, 7.018, 9.478], [1.159, 4.956, 7.082], [8.032, 2.068, 2.843], [7.35, 8.241, 5.852], [7.793, 3.358, 8.948], [4.144, 4.633, 5.476], [5.276, 5.22, 8.473], [3.377, 8.132, 1.596], [1.163, 4.513, 4.463], [0.126, 4.797, 9.561], [5.135, 0.613, 2.664], [9.675, 1.59, 0.743], [5.747, 2.175, 7.512], [2.045, 2.275, 9.273], [4.023, 5.192, 2.587], [1.402, 10.096, 10.329], [10.029, 2.103, 7.956], [8.098, 6.518, 8.495], [9.792, 6.7, 5.671], [0.404, 8.623, 3.912], [1.842, 0.305, 2.757], [0.958, 3.258, 2.033], [8.719, 3.628, 5.778], [2.46, 8.724, 5.616], [5.358, 8.094, 9.127]], "N": [[4.059, 7.955, 5.297], [3.974, 6.928, 2.793], [1.027, 6.243, 8.43], [9.885, 5.74, 0.695], [0.785, 0.903, 8.861], [7.855, 5.654, 2.761], [1.661, 3.73, 0.285], [5.57, 1.381, 1.006], [10.165, 4.874, 5.739], [1.207, 2.484, 4.094], [0.522, 5.09, 2.85], [0.253, 1.073, 6.367], [2.539, 9.737, 7.165], [6.536, 7.662, 4.222], [8.737, 2.023, 4.608], [4.464, 4.093, 1.217], [9.349, 3.129, 1.965]], "O": [[9.092, 7.693, 9.291], [8.388, 7.018, 6.732], [2.82, 4.071, 3.325], [6.066, 8.169, 7.104], [6.171, 3.827, 8.002], [8.29, 0.78, 1.637], [6.36, 6.551, 9.03], [9.878, 9.959, 0.391], [3.649, 3.042, 9.145], [0.039, 8.922, 7.506], [4.745, 9.272, 2.784], [1.031, 1.423, 1.482], [1.472, 8.438, 9.584], [8.768, 4.926, 8.756], [4.896, 5.691, 6.713], [6.634, 0.882, 3.621], [2.21, 6.565, 0.89], [4.165, 7.922, 0.057], [9.103, 7.665, 4.292], [3.95, 2.901, 5.29], [6.944, 3.698, 0.138], [2.409, 4.988, 5.777], [10.332, 0.067, 3.647], [5.095, 9.889, 8.98], [8.128, 8.369, 1.975], [3.472, 1.334, 3.136], [7.094, 9.588, 10.309], [7.86, 9.881, 5.659], [3.73, 5.456, 9.368], [6.74, 1.534, 8.876], [0.952, 7.669, 5.392], [8.569, 2.835, 7.308], [0.54, 7.798, 2.406], [5.177, 4.956, 3.988], [2.312, 9.562, 1.461], [9.277, 2.492, 9.636], [2.973, 0.601, 9.665], [6.622, 3.289, 2.69], [2.085, 9.493, 4.099], [4.251, 1.364, 7.415], [0.919, 3.515, 8.117], [3.891, 7.57, 8.059], [6.433, 1.805, 6.012], [7.34, 4.423, 5.137]], "Si": [[3.64, 0.162, 8.221], [3.318, 4.12, 10.307], [7.858, 7.345, 3.212], [0.94, 10.308, 7.43], [4.884, 7.921, 3.79], [9.258, 4.847, 1.999], [0.235, 7.799, 8.686], [2.952, 2.571, 4.089], [6.101, 0.53, 9.963], [5.838, 3.111, 1.106], [7.386, 0.951, 5.121], [6.772, 4.671, 3.688], [10.339, 1.335, 4.746], [0.777, 6.393, 1.681], [4.709, 7.368, 6.67], [8.408, 9.592, 0.974]]}}, "run_times": ["melt and quench on the learned potential PET-MAD-S 1.6 (with VASP's single points, to correct its pressure), 6 runs (102 atoms): 7,107 to 10,899 s each on 4 vCPUs (AMD EPYC).", "r²SCAN+rVV10 relaxation in VASP, 6 runs (102 atoms): 229 to 394 s each on 16 vCPUs (AMD EPYC).", "r²SCAN response to a field in VASP, 4 runs (102 atoms): 400 to 1,722 s each on 16 vCPUs (AMD EPYC, Intel Xeon).", "r²SCAN+rVV10 force constants in VASP, 4 runs (102 atoms): 457 to 597 s each on 16 vCPUs (AMD EPYC, Intel Xeon).", "r²SCAN+rVV10 elastic constants in VASP, 5 runs (102 atoms): 563 to 1,235 s each on 16 vCPUs (AMD EPYC, Intel Xeon).", "HSE06 levels in VASP, 4 runs (102 atoms): 86 to 411 s each on 16 vCPUs (AMD EPYC, Intel Xeon).", "r²SCAN optical spectrum in VASP, 4 runs (102 atoms): 428 to 700 s each on 16 vCPUs (AMD EPYC, Intel Xeon).", "r²SCAN+rVV10 elastic constants in VASP, with no result: 610 s on 16 vCPUs (Intel Xeon)."]}